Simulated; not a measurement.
{"formula": "V4Al23", "space_group": "P6_3/mmc", "property": "surface energy and work function", "of": {"face": "(1 0 -1 0)", "termination": "V, with 4 Al at 0.13 Å and 2 Al at 0.93 Å beneath it as cut"}, "method": {"name": "r²SCAN on a slab", "program": "dft", "known_error": "In our r²SCAN tests, work functions were 0.2 eV too low on average and up to 0.7 (37 faces of 16 crystals), and five elements' mean surface energies within 21% of measurement; compounds' are untested."}, "notes": ["The surface stress is rough: in our test on one face of a metal, it went from 0.8 to 1.9 N/m with the mesh and the thickness.", "The cut isn't flat, but goes round some atoms.", "The cut breaks 37.2 Al–Al (2.75 to 2.94 Å) and 6.2 V–Al (2.52 to 2.58 Å) bonds per nm², for the two new faces together.", "The slab is bare and stoichiometric. A learned potential (PET-OMat) chose its cut and starting positions, from which r²SCAN relaxed it. A reconstruction may have been missed, and no other thickness was tried."], "values": {"surface_energy_J_per_m2": 1.36, "work_function_eV": 4.49, "tensile_surface_stress_averaged_over_directions_N_per_m": 2.0, "outer_atoms_move_out_from_slab_middle_A": {"V": -0.24}}, "structure": {"cell": {"a": 7.621, "c": 16.919}, "sites": [["V", "2a", 0, 0, 0], ["V", "6h", 0.2197, 0.4394, 0.25], ["Al", "4f", "1/3", "2/3", 0.1151], ["Al", "6h", 0.874, 0.748, 0.25], ["Al", "12k", 0.1249, 0.2498, 0.1167], ["Al", "12k", 0.2102, 0.4204, 0.5297], ["Al", "12k", 0.459, 0.918, 0.6662]], "relaxed_in": "r²SCAN", "starting_structure": "a calculated one from the Materials Project", "slab": {"atoms": 108, "thickness_A": 13.2, "surface_cell": {"a": 7.62, "b": 16.92, "gamma": 90.0}}}, "ground_state": {"method": "r²SCAN", "program": "dft", "energy_above_hull_meV_per_atom": 21, "magnetic_order": "none"}, "run_times": {"this_property": ["The learned potential PET-OMat, first guess at the structure, which DFT may not use (54 atoms): 7 s on 4 vCPUs (Intel Xeon).", "The learned potential PET-OMat, screening and relaxations of candidate slabs, 4 runs: from 89 s (at most 112 atoms, 1 face) to 3.2 min (at most 200 atoms, 4 faces) on 16 vCPUs, summing to 9.6 min.", "r²SCAN relaxation in a fixed cell, 5 runs (cell with vacuum): from 53 s (54 atoms, 25 k-points, 4 steps) to 29 min (108 atoms, 10 k-points, 7 steps) on 16 vCPUs, summing to 72 min.", "r²SCAN single point, 9 runs: from 17 s (54 atoms, 256 k-points) to 9.4 min (108 atoms, 24 k-points, cell with vacuum) on 16 vCPUs, summing to 39 min.", "Together these used 32 vCPU-hours.", "These runs were for 5 cuts of its faces together."]}}